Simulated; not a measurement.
{"formula": "Sn3(BF4)F5", "space_group": "P2_1/c", "property": "band gap", "method": {"name": "HSE06, without phonons or spin–orbit coupling, but for the values that name the coupling", "program": "dft", "known_error": "In our tests on ten ionic halides to which it gave 4 to 6 eV, HSE06 was 1.1 to 2.6 eV narrower than the measured band gap."}, "notes": ["HSE06's band edges were sought on its k-mesh, at points where the ground state's bands lie at or near their edges, and where its own levels pointed to a narrower gap. So a place that symmetry doesn't fix is usually taken from those bands, and is only rough.", "The change that spin–orbit coupling makes to the gap is from HSE06 made self-consistent with it.", "Coordinates of k are in the reciprocal axes of the conventional cell."], "caution": "The crystal's structure or ground state is in some doubt; see the notes after the results.", "values": {"band_gap_eV": 5.4, "gap_type": "indirect", "valence_top_at": "near k = (0.5, 0.42, 0)", "conduction_bottom_at": "near k = (0.09, 0.44, −0.12)", "least_direct_gap_eV": 5.44, "least_direct_gap_at": "zone-boundary point k = (0.5, 0, 0)", "band_gap_with_spin_orbit_eV": 5.37, "least_direct_gap_with_spin_orbit_eV": 5.41}, "structure": {"cell": {"a": 9.929, "b": 7.467, "c": 10.668, "beta": 98.03}, "sites": [["Sn", "4e", 0.0555, 0.1576, 0.1805], ["Sn", "4e", 0.2132, 0.6371, 0.0604], ["Sn", "4e", 0.3228, 0.1094, 0.9415], ["B", "4e", 0.4154, 0.5936, 0.8038], ["F", "4e", 0.0489, 0.6115, 0.9066], ["F", "4e", 0.0699, 0.7317, 0.1732], ["F", "4e", 0.18, 0.1249, 0.773], ["F", "4e", 0.1708, 0.5895, 0.4753], ["F", "4e", 0.1872, 0.2742, 0.0176], ["F", "4e", 0.3888, 0.0556, 0.3769], ["F", "4e", 0.3606, 0.5604, 0.6766], ["F", "4e", 0.3479, 0.7434, 0.8458], ["F", "4e", 0.4467, 0.1272, 0.6868]], "relaxed_in": "r²SCAN+rVV10", "starting_structure": "a measured one from the Crystallography Open Database"}, "ground_state": {"method": "r²SCAN+rVV10", "program": "dft", "energy_above_hull_meV_per_atom": 0, "band_gap_eV": 4.65, "band_gap_with_spin_orbit_eV": 4.62, "magnetic_order": "none"}, "notes_on_the_results": {"notes": ["At their nearest, the two edges' k-points lie 0.29 Å⁻¹ apart.", "The remaining notes are on the crystal's structure and ground state.", "The crystal's relaxation moved far from the starting structure.", "Its volume ends 7% smaller and its cell's a ends 8% shorter than in the measured structure from which it began. The calculation leaves out thermal and zero-point expansion."]}, "run_times": {"this_property": ["HSE06 single point with band energies, 2 runs (52 atoms, 8 k-points): 51 s (bands at 2 k-points) and 83 s (bands at 7 k-points) on 32 vCPUs (AMD EPYC).", "HSE06+SOC single point with band energies (52 atoms, 8 k-points, bands at 2 k-points): 9.2 min on 32 vCPUs (Intel Xeon).", "Together these used 6.1 vCPU-hours."]}}